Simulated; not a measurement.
{"formula": "Pd9AgSb2", "space_group": "P4/mmm", "property": "Bader charges", "method": {"name": "r²SCAN, with Bader's analysis of the density", "program": "our DFT code", "known_error": "In our tests on over 100 crystals, our DFT code's and VASP's mean charges of an element differed by 0.01 e in the median, and by about 0.3 e at most, in perchlorates, where our DFT code's match a calculation with all the electrons."}, "notes": ["Sites are numbered by element in the order of the structure's list, and are given only where an element's atoms differ by 0.05 e or more.", "A Bader charge is not an oxidation state: in a salt it's usually smaller, and in an alloy it also counts how the atoms share the space.", "Our own script averages the atoms' charges, and gives any maximum of the density on a bond between two like atoms of a non-metal or metalloid to those atoms.", "Electrons between the atoms, as in an electride, count as an atom's unless the density has a maximum there.", "The values leave out spin–orbit coupling."], "values": {"mean_charges_e": {"Pd": -0.17, "Ag": 0.12, "Sb": 0.7}, "charges_of_unlike_sites_e": {"Pd1": -0.09, "Pd2": -0.18, "Pd3": -0.2, "Pd4": -0.17}, "mean_basin_volumes_Å3": {"Pd": 15.8, "Ag": 15.4, "Sb": 16.8}}, "structure": {"cell": {"a": 4.007, "c": 11.938}, "sites": [["Pd", "1a", 0, 0, 0], ["Pd", "2e", 0, 0.5, 0.5], ["Pd", "2g", 0, 0, 0.3367], ["Pd", "4i", 0, 0.5, 0.1668], ["Ag", "1c", 0.5, 0.5, 0], ["Sb", "2h", 0.5, 0.5, 0.3235]], "relaxed_in": "r²SCAN", "starting_structure": "a calculated one from the Alexandria database"}, "ground_state": {"method": "r²SCAN", "program": "our DFT code", "energy_above_hull_meV_per_atom": 27, "magnetic_order": "none"}, "run_times": {"this_property": ["Our DFT code, r²SCAN single point with Bader charges (12 atoms, 432 k-points): 31 s on 4 vCPUs (AMD EPYC)."]}}